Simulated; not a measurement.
{"formula": "Sr2CdAsP", "space_group": "Cmc2_1", "property": "spin–orbit splittings at the band edges", "method": {"name": "r²SCAN with spin–orbit coupling", "program": "dft", "known_error": "In our tests on 11 semiconductors with no atom heavier than tellurium, r²SCAN's split-off energies were typically 5% under the measured ones (in Carrier and Wei, arXiv:cond-mat/0403409), while its gaps are usually too narrow, and its spin splittings have had only one test against measurement (Sakano et al., arXiv:1205.3005)."}, "notes": ["The bands, and so the gap, were made self-consistent with spin–orbit coupling, with no atom moved."], "caution": "The crystal's structure or ground state is in some doubt; see the notes after the results.", "structure": {"cell": {"a": 4.378, "b": 16.57, "c": 7.619}, "sites": [["Sr", "4a", 0, 0.0375, 0], ["Sr", "4a", 0, 0.2069, 0.3516], ["Cd", "4a", 0, 0.4032, 0.1574], ["As", "4a", 0, 0.4358, 0.7955], ["P", "4a", 0, 0.1741, 0.7447]], "relaxed_in": "r²SCAN+rVV10", "starting_structure": "a calculated one, made by putting other elements into a structure from the Materials Project or the Crystallography Open Database and relaxing it with the learned potential PET-OMat"}, "values": {"r²SCAN_gap_without_the_coupling_eV": 1.12, "r²SCAN_gap_with_the_coupling_eV": 1.1, "valence_top_at": "Γ", "conduction_bottom_at": "Γ", "valence_split_off_energy_eV": 0.14, "valence_spin_splitting_meV": 0, "valence_spin_splitting_coefficient_α_eV_Å": 0.14, "conduction_spin_splitting_meV": 0, "conduction_spin_splitting_coefficient_α_eV_Å": 0.08}, "ground_state": {"method": "r²SCAN+rVV10", "program": "dft", "energy_above_hull_meV_per_atom": 0, "magnetic_order": "none"}, "notes_on_the_results": {"notes": ["Without the coupling, the valence edge at Γ has three levels within 210 meV. With it, the second pair of levels there lies 178 meV lower than the first, and the third 283 meV lower. That fits one threefold level which the crystal field has split, with a split-off energy of 136 meV, though the levels' orbitals weren't examined.", "Without the coupling, the conduction edge isn't a threefold level that lies clear of the other bands, so it gets no split-off energy.", "Spins at the valence edge: the band's two branches lie within 1 meV of each other. Near Γ they part by 2αk, with a linear coefficient α of 0.14 eV Å along [1 0 0], under 0.05 along [0 1 0], and next to nothing at right angles to both. The spins keep mostly to one axis, along [0 1 0]. Their component along it makes up 92% of their squared length, with each direction of k weighted by its splitting squared. Rashba's pattern makes up 22% of the spins' squared length, with the same weights.", "Spins at the conduction edge: the band's two branches lie within 1 meV of each other. Near Γ they part by 2αk, with a linear coefficient α of 0.08 eV Å along [0 1 0], 0.06 along [1 0 0], and next to nothing at right angles to both. The spins circle round the point at right angles to k, in Rashba's pattern. Their component along any one axis makes up at most 59% of their squared length, with each direction of k weighted by its splitting squared. Rashba's pattern makes up 99% of the spins' squared length, with the same weights.", "The remaining notes are on the crystal's structure and ground state.", "At its size, the gap in r²SCAN+rVV10 is typically 20 to 40% too narrow, by our tests, and can be under half the real one."]}, "run_times": {"this_property": ["r²SCAN single point, 2 runs (10 atoms): 9 s (40 k-points) and 21 s (160 k-points) on 4 vCPUs (AMD EPYC).", "r²SCAN single point with band energies, 2 runs (10 atoms, 40 k-points): 11 s (bands at 4 k-points) and 21 s (bands at 45 k-points) on 4 vCPUs (AMD EPYC).", "r²SCAN+SOC single point with band energies (10 atoms, 40 k-points, with a search for the band edges over many further k-points): 63 s on 16 vCPUs (AMD EPYC).", "Together these used 21 vCPU-minutes."]}}